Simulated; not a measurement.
{"formula": "CaMg2Br6", "space_group": "C2/m", "property": "band gap", "method": {"name": "HSE06, without phonons or spin–orbit coupling, but for the values that name the coupling", "program": "dft"}, "notes": ["The change that spin–orbit coupling makes to the gap is from HSE06 made self-consistent with it."], "values": {"band_gap_eV": 5.42, "gap_type": "direct", "valence_top_at": "Γ", "conduction_bottom_at": "Γ", "least_direct_gap_eV": 5.42, "band_gap_with_spin_orbit_eV": 5.29, "least_direct_gap_with_spin_orbit_eV": 5.29}, "structure": {"cell": {"a": 16.868, "b": 3.946, "c": 7.871, "beta": 101.52}, "sites": [["Ca", "2a", 0, 0, 0], ["Mg", "4i", 0.3303, 0, 0.6606], ["Br", "4i", 0.1735, 0, 0.1069], ["Br", "4i", 0.1694, 0, 0.5738], ["Br", "4i", 0.4924, 0, 0.7359]], "relaxed_in": "r²SCAN+rVV10", "starting_structure": "a calculated one from the Alexandria database"}, "ground_state": {"method": "r²SCAN+rVV10", "program": "dft", "energy_above_hull_meV_per_atom": 15, "band_gap_eV": 4.87, "magnetic_order": "none"}, "notes_on_the_results": {"on_the_method": {"known_error": "In our tests on ten ionic halides to which it gave 4 to 6 eV, HSE06 was 1.1 to 2.6 eV narrower than the measured band gap."}}, "run_times": {"this_property": ["HSE06 single point with band energies (9 atoms, 25 k-points, bands at 4 k-points): 21 s on 16 vCPUs (Intel Xeon).", "r²SCAN+SOC single point with band energies (9 atoms, 25 k-points, with a search for the band edges over many further k-points): 18 s on 16 vCPUs (Intel Xeon).", "HSE06+SOC single point (9 atoms, 25 k-points): 42 s on 16 vCPUs (Intel Xeon).", "r²SCAN single point, 2 runs (9 atoms): 6 s (36 k-points) and 21 s (160 k-points) on 4 vCPUs (Intel Xeon).", "r²SCAN single point with band energies, 2 runs (9 atoms, 36 k-points): 10 s (bands at 5 k-points) and 13 s (bands at 88 k-points) on 4 vCPUs (Intel Xeon).", "Together these used 25 vCPU-minutes."]}}